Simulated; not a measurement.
{"material": "monolayer WS₂ on Ru(10-11)", "family": "contacts to monolayer semiconductors", "design": {"channel": "WS2", "contact": "Ru", "face": "(10-11)"}, "system": "monolayer WS₂ on Ru(10-11)", "channel": "WS₂", "contact": "Ru", "contact_structure": "hcp", "contact_face": "(10-11)", "method": "One unstrained sheet on a slab of the contact, relaxed in r²SCAN+rVV10 by our DFT code, with 0.1 eV of Gaussian smearing, from a structure that the learned potential PET-MAD had chosen and relaxed. The free sheet's HSE06 band edges, with spin–orbit shifts from r²SCAN in VASP, are placed by the electrostatic potential at the sheet's innermost atoms. The values are the cells' weighted mean.", "check_against_measurements": {"summary": "Against published spectra of 18 monolayers on clean conductors (such as those of Bruix et al.), hole barriers were 0.20 eV off (root mean square, and 0.64 at worst), and the change from one channel to another 0.13 eV off, while three monolayer transistors' electron barriers (Xing et al. and Liu et al.) were 0.16 to 0.63 eV under the calculated ones. The change from one contact to another is much less sure: in those spectra it was 0.23 eV off, no better than predicting no change (0.20), and in devices, mostly of thicker flakes that were calculated as one sheet, it was 0.34 eV off against 0.42, a gain that rests on one laboratory's series, with only 5 of 14 large calculated changes measured at half their size or more. One more measured contact gave no result, as its relaxation didn't settle. A later comparison, with one spectrum each of MoSSe, WSSe, PtTe₂, phosphorene, arsenene and PbI₂ (such as that of Sakano et al.), was worse: their hole barriers were 0.38 eV off (0.73 for phosphorene), and a change of channel 0.41 eV, against 0.73 for predicting none. Beyond those, only the dichalcogenides of Mo and W, PtSe₂, InSe and GaSe were compared. The other properties, the metallic compounds and most of the other contacts weren't.", "properties": {"electron barrier": {"bar": "missed, with an error of 0.23 eV in a change of contact in spectra, against 0.20 for predicting no change, though it met the bar in devices and, over all the spectra, for a change of channel", "least_change_taken_as_resolved": "0.45 eV"}, "hole barrier": {"bar": "missed, with an error of 0.23 eV in a change of contact in spectra, against 0.20 for predicting no change, though it met the bar in devices and, over all the spectra, for a change of channel", "least_change_taken_as_resolved": "0.45 eV"}}, "failed": {"a barrier's change between two contacts, against spectra": "an error in a change of 0.23 eV, against a bar of 0.40 and 0.20 for predicting no change, though it beat that against devices"}}, "limits": "This is an ideal, clean and static contact to an undoped sheet, unlike a metal that is evaporated straight onto one. The free sheet's edges are moved rigidly, which leaves out the contact's screening of the gap and the mixing of their states. Barriers read from transistors can be far lower. Only pure Fe, Co and Ni have spin, and no charge density wave is looked for, though a contact's free top layer can relax into one. The sheet can shift one thin slab's work function by up to about 0.3 eV.", "caution": "Some of these results are doubtful; see the notes after them.", "definitions": "The electron barrier is the sheet's conduction edge less the Fermi level, and the hole barrier the Fermi level less its valence edge. The spacing is between the two facing planes of atoms. The work of separation parts the two without letting either relax.", "free_sheet": {"structure": "2H", "lattice_A": [3.17, 3.17], "ionisation_energy_eV": 5.89, "electron_affinity_eV": 3.823}, "values": {"electron_barrier_eV": 0.855, "hole_barrier_eV": 1.212, "work_function_of_slab_underside_eV": 5.057, "vacuum_level_change_on_adding_sheet_eV": -0.424, "rigid_work_of_separation_J_per_m2": 1.519, "spacing_between_outer_planes_A": 2.132}, "cells": [{"contact_thickness": "10 planes", "contact_strains": [0.018, -0.02], "area_A2": 52.2, "weight": 0.5, "values": {"electron_barrier_eV": 0.84, "hole_barrier_eV": 1.226, "work_function_of_slab_underside_eV": 5.074, "vacuum_level_change_on_adding_sheet_eV": -0.452, "rigid_work_of_separation_J_per_m2": 1.491, "spacing_between_outer_planes_A": 2.157}, "largest_force_eV_per_A": 0.034, "structure_from_learned_potential": {"cell_A": [[0.0, 5.49, 0.0], [-9.509, 0.0, 0.0], [0.0, 0.0, 27.799]], "symbols": ["W", "S", "S", "W", "S", "S", "W", "S", "S", "W", "S", "S", "W", "S", "S", "W", "S", "S", "Ru", "Ru", "Ru", "Ru", "Ru", "Ru", "Ru", "Ru", "Ru", "Ru", "Ru", "Ru", "Ru", "Ru", "Ru", "Ru", "Ru", "Ru", "Ru", "Ru", "Ru", "Ru", "Ru", "Ru", "Ru", "Ru", "Ru", "Ru", "Ru", "Ru", "Ru", "Ru", "Ru", "Ru", "Ru", "Ru", "Ru", "Ru", "Ru", "Ru"], "positions_A": [[-8.573, 4.261, 19.24], [-8.589, 6.109, 20.799], [-8.634, 6.063, 17.666], [-10.191, 7.026, 19.247], [-10.192, 8.877, 20.788], [-10.128, 8.829, 17.663], [-5.432, 4.301, 19.2], [-5.418, 6.133, 20.764], [-5.427, 6.158, 17.636], [-7.018, 7.033, 19.214], [-6.985, 8.854, 20.788], [-7.014, 8.826, 17.614], [-2.245, 4.334, 19.186], [-2.275, 6.132, 20.782], [-2.244, 6.2, 17.606], [-3.83, 7.072, 19.204], [-3.828, 8.902, 20.754], [-3.843, 8.927, 17.629], [0.128, 0.043, 15.442], [0.044, 2.778, 15.42], [-4.716, 1.341, 15.424], [-4.623, 4.074, 15.446], [-6.84, -0.023, 15.083], [-6.88, 2.782, 15.188], [-2.122, 1.339, 15.19], [-2.08, 4.14, 15.079], [-8.407, 4.117, 13.462], [-8.407, 1.372, 13.462], [-3.653, 5.49, 13.462], [-3.653, 2.745, 13.462], [-5.846, 4.117, 13.113], [-5.846, 1.372, 13.113], [-1.092, 0.0, 13.113], [-1.092, 2.745, 13.113], [-7.306, 2.745, 11.373], [-7.306, 5.49, 11.373], [-2.552, 4.117, 11.373], [-2.552, 1.372, 11.373], [-4.745, 2.745, 11.036], [-4.745, 0.0, 11.036], [-9.499, 4.117, 11.036], [-9.499, 1.372, 11.036], [-6.204, 1.372, 9.29], [-6.204, 4.117, 9.29], [-1.45, 2.745, 9.29], [-1.45, 5.49, 9.29], [-3.644, 1.372, 8.974], [-3.644, 4.117, 8.974], [-8.398, 2.745, 8.974], [-8.398, 0.0, 8.974], [-5.103, 5.49, 7.281], [-5.103, 2.745, 7.281], [-0.349, 1.372, 7.281], [-0.349, 4.117, 7.281], [-2.542, 0.0, 7.0], [-2.542, 2.745, 7.0], [-7.296, 1.372, 7.0], [-7.296, 4.117, 7.0]]}, "structure_after_dft": {"cell_A": [[0.0, 5.49, 0.0], [-9.509, 0.0, 0.0], [0.0, 0.0, 27.799]], "symbols": ["W", "S", "S", "W", "S", "S", "W", "S", "S", "W", "S", "S", "W", "S", "S", "W", "S", "S", "Ru", "Ru", "Ru", "Ru", "Ru", "Ru", "Ru", "Ru", "Ru", "Ru", "Ru", "Ru", "Ru", "Ru", "Ru", "Ru", "Ru", "Ru", "Ru", "Ru", "Ru", "Ru", "Ru", "Ru", "Ru", "Ru", "Ru", "Ru", "Ru", "Ru", "Ru", "Ru", "Ru", "Ru", "Ru", "Ru", "Ru", "Ru", "Ru", "Ru"], "positions_A": [[-8.618, 4.262, 19.202], [-8.632, 6.113, 20.746], [-8.686, 6.066, 17.616], [-10.243, 7.029, 19.211], [-10.249, 8.888, 20.734], [-10.172, 8.833, 17.613], [-5.491, 4.305, 19.169], [-5.46, 6.144, 20.716], [-5.482, 6.152, 17.578], [-7.06, 7.044, 19.166], [-7.034, 8.852, 20.75], [-7.067, 8.832, 17.558], [-2.296, 4.347, 19.137], [-2.331, 6.136, 20.738], [-2.276, 6.213, 17.546], [-3.876, 7.077, 19.159], [-3.874, 8.907, 20.707], [-3.909, 8.942, 17.584], [0.105, 0.052, 15.426], [0.005, 2.768, 15.428], [-4.748, 1.349, 15.426], [-4.646, 4.06, 15.421], [-6.873, -0.029, 15.077], [-6.921, 2.794, 15.175], [-2.154, 1.323, 15.181], [-2.116, 4.145, 15.068], [-8.407, 4.117, 13.467], [-8.407, 1.372, 13.467], [-3.653, 5.49, 13.467], [-3.653, 2.745, 13.467], [-5.846, 4.117, 13.106], [-5.846, 1.372, 13.106], [-1.092, 0.0, 13.106], [-1.092, 2.745, 13.106], [-7.306, 2.745, 11.389], [-7.306, 5.49, 11.389], [-2.552, 4.117, 11.389], [-2.552, 1.372, 11.389], [-4.745, 2.745, 11.047], [-4.745, 0.0, 11.047], [-9.499, 4.117, 11.047], [-9.499, 1.372, 11.047], [-6.204, 1.372, 9.318], [-6.204, 4.117, 9.318], [-1.45, 2.745, 9.318], [-1.45, 5.49, 9.318], [-3.644, 1.372, 8.982], [-3.644, 4.117, 8.982], [-8.398, 2.745, 8.982], [-8.398, 0.0, 8.982], [-5.103, 5.49, 7.335], [-5.103, 2.745, 7.335], [-0.349, 1.372, 7.335], [-0.349, 4.117, 7.335], [-2.542, 0.0, 7.042], [-2.542, 2.745, 7.042], [-7.296, 1.372, 7.042], [-7.296, 4.117, 7.042]]}}, {"contact_thickness": "12 planes", "contact_strains": [0.018, -0.02], "area_A2": 52.2, "weight": 0.5, "values": {"electron_barrier_eV": 0.869, "hole_barrier_eV": 1.197, "work_function_of_slab_underside_eV": 5.041, "vacuum_level_change_on_adding_sheet_eV": -0.397, "rigid_work_of_separation_J_per_m2": 1.548, "spacing_between_outer_planes_A": 2.107}, "largest_force_eV_per_A": 0.026, "structure_from_learned_potential": {"cell_A": [[0.0, 5.49, 0.0], [-9.509, 0.0, 0.0], [0.0, 0.0, 29.861]], "symbols": ["W", "S", "S", "W", "S", "S", "W", "S", "S", "W", "S", "S", "W", "S", "S", "W", "S", "S", "Ru", "Ru", "Ru", "Ru", "Ru", "Ru", "Ru", "Ru", "Ru", "Ru", "Ru", "Ru", "Ru", "Ru", "Ru", "Ru", "Ru", "Ru", "Ru", "Ru", "Ru", "Ru", "Ru", "Ru", "Ru", "Ru", "Ru", "Ru", "Ru", "Ru", "Ru", "Ru", "Ru", "Ru", "Ru", "Ru", "Ru", "Ru", "Ru", "Ru", "Ru", "Ru", "Ru", "Ru", "Ru", "Ru", "Ru", "Ru"], "positions_A": [[-7.004, 0.211, 21.248], [-7.035, 2.009, 22.844], [-7.003, 2.078, 19.669], [-8.59, 2.949, 21.266], [-8.588, 4.778, 22.816], [-8.602, 4.805, 19.691], [-3.823, 0.139, 21.302], [-3.839, 1.986, 22.861], [-3.884, 1.941, 19.729], [-5.442, 2.904, 21.309], [-5.442, 4.755, 22.85], [-5.379, 4.706, 19.725], [-0.683, 0.178, 21.262], [-0.668, 2.011, 22.825], [-0.678, 2.035, 19.697], [-2.269, 2.91, 21.276], [-2.236, 4.732, 22.85], [-2.265, 4.704, 19.676], [0.131, -0.043, 17.507], [0.039, 2.714, 17.486], [-4.627, 1.415, 17.503], [-4.711, 4.149, 17.481], [-6.835, 0.023, 17.142], [-6.876, 2.712, 17.251], [-2.086, 1.35, 17.146], [-2.126, 4.154, 17.25], [-8.407, 4.117, 15.526], [-8.407, 1.372, 15.526], [-3.653, 5.49, 15.526], [-3.653, 2.745, 15.526], [-5.846, 4.117, 15.177], [-5.846, 1.372, 15.177], [-1.092, 0.0, 15.177], [-1.092, 2.745, 15.177], [-7.306, 2.745, 13.431], [-7.306, 5.49, 13.431], [-2.552, 4.117, 13.431], [-2.552, 1.372, 13.431], [-4.745, 2.745, 13.091], [-4.745, 0.0, 13.091], [-9.499, 4.117, 13.091], [-9.499, 1.372, 13.091], [-6.204, 1.372, 11.386], [-6.204, 4.117, 11.386], [-1.45, 2.745, 11.386], [-1.45, 5.49, 11.386], [-3.644, 1.372, 11.038], [-3.644, 4.117, 11.038], [-8.398, 2.745, 11.038], [-8.398, 0.0, 11.038], [-5.103, 5.49, 9.286], [-5.103, 2.745, 9.286], [-0.349, 1.372, 9.286], [-0.349, 4.117, 9.286], [-2.542, 0.0, 8.976], [-2.542, 2.745, 8.976], [-7.296, 1.372, 8.976], [-7.296, 4.117, 8.976], [-4.002, 4.117, 7.283], [-4.002, 1.372, 7.283], [-8.756, 5.49, 7.283], [-8.756, 2.745, 7.283], [-1.441, 4.117, 7.0], [-1.441, 1.372, 7.0], [-6.195, 5.49, 7.0], [-6.195, 2.745, 7.0]]}, "structure_after_dft": {"cell_A": [[0.0, 5.49, 0.0], [-9.509, 0.0, 0.0], [0.0, 0.0, 29.861]], "symbols": ["W", "S", "S", "W", "S", "S", "W", "S", "S", "W", "S", "S", "W", "S", "S", "W", "S", "S", "Ru", "Ru", "Ru", "Ru", "Ru", "Ru", "Ru", "Ru", "Ru", "Ru", "Ru", "Ru", "Ru", "Ru", "Ru", "Ru", "Ru", "Ru", "Ru", "Ru", "Ru", "Ru", "Ru", "Ru", "Ru", "Ru", "Ru", "Ru", "Ru", "Ru", "Ru", "Ru", "Ru", "Ru", "Ru", "Ru", "Ru", "Ru", "Ru", "Ru", "Ru", "Ru", "Ru", "Ru", "Ru", "Ru", "Ru", "Ru"], "positions_A": [[-7.285, 0.146, 21.161], [-7.352, 1.933, 22.748], [-7.248, 2.007, 19.558], [-8.887, 2.847, 21.136], [-8.872, 4.673, 22.705], [-8.91, 4.751, 19.619], [-4.113, 0.044, 21.238], [-4.13, 1.903, 22.781], [-4.172, 1.861, 19.682], [-5.738, 2.83, 21.243], [-5.747, 4.683, 22.771], [-5.663, 4.631, 19.629], [-0.996, 0.089, 21.195], [-0.939, 1.927, 22.726], [-1.048, 1.889, 19.525], [-2.548, 2.823, 21.2], [-2.525, 4.636, 22.787], [-2.549, 4.601, 19.594], [0.092, -0.051, 17.483], [0.024, 2.738, 17.51], [-4.664, 1.416, 17.491], [-4.752, 4.133, 17.492], [-6.879, 0.025, 17.145], [-6.915, 2.693, 17.221], [-2.112, 1.355, 17.177], [-2.18, 4.154, 17.229], [-8.407, 4.117, 15.53], [-8.407, 1.372, 15.53], [-3.653, 5.49, 15.53], [-3.653, 2.745, 15.53], [-5.846, 4.117, 15.181], [-5.846, 1.372, 15.181], [-1.092, 0.0, 15.181], [-1.092, 2.745, 15.181], [-7.306, 2.745, 13.457], [-7.306, 5.49, 13.457], [-2.552, 4.117, 13.457], [-2.552, 1.372, 13.457], [-4.745, 2.745, 13.112], [-4.745, 0.0, 13.112], [-9.499, 4.117, 13.112], [-9.499, 1.372, 13.112], [-6.204, 1.372, 11.42], [-6.204, 4.117, 11.42], [-1.45, 2.745, 11.42], [-1.45, 5.49, 11.42], [-3.644, 1.372, 11.067], [-3.644, 4.117, 11.067], [-8.398, 2.745, 11.067], [-8.398, 0.0, 11.067], [-5.103, 5.49, 9.332], [-5.103, 2.745, 9.332], [-0.349, 1.372, 9.332], [-0.349, 4.117, 9.332], [-2.542, 0.0, 9.009], [-2.542, 2.745, 9.009], [-7.296, 1.372, 9.009], [-7.296, 4.117, 9.009], [-4.002, 4.117, 7.355], [-4.002, 1.372, 7.355], [-8.756, 5.49, 7.355], [-8.756, 2.745, 7.355], [-1.441, 4.117, 7.059], [-1.441, 1.372, 7.059], [-6.195, 5.49, 7.059], [-6.195, 2.745, 7.059]]}}], "notes_on_the_results": {"notes": ["the sheet is chemically bound, by over 1 J/m², so mixed states may lie in its gap, and the barriers only say where the free sheet's edges would lie"]}, "run_times": ["starting structure from the learned potential PET-MAD, 2 runs (58 to 66 atoms): 62 to 65 s each on 16 vCPUs (AMD EPYC).", "r²SCAN+rVV10 relaxation in our DFT code, 2 runs (58 to 66 atoms): 147 to 481 s each on 16 vCPUs (AMD EPYC).", "r²SCAN+rVV10 single point in our DFT code, 2 runs (58 to 66 atoms): 149 to 479 s each on 16 vCPUs (AMD EPYC).", "r²SCAN+rVV10 single points on the whole and its two parts in our DFT code, 2 runs (58 to 66 atoms): 66 to 146 s each on 16 vCPUs (AMD EPYC, Intel Xeon)."]}